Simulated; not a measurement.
{"formula": "CsErZnTe3", "space_group": "Cmcm", "property": "relaxed structure and ground state", "method": {"name": "revPBE+D3", "program": "our DFT code", "in_general": "The crystal is relaxed with density functional theory in our DFT code, a plane-wave PAW code, using revPBE+D3, with spin. That is revPBE, a GGA functional, with the D3(BJ) correction for dispersion forces. DFT starts from a learned potential's guess (PET-MAD or PET-OMat) where that lies near the starting structure, and from the starting structure too where the guess goes far. A few collinear magnetic orders are tried wherever a moment survives, and the relaxation keeps the starting symmetry unless such an order lowers it. All this is at 0 K, for perfectly ordered crystals, without zero-point energy, spin–orbit coupling or a Hubbard U.", "caveats": ["Holding 4f in the core can leave false steps in formation energy against La and Lu, which keep it in the valence. We haven't measured them in revPBE+D3. A frozen 4f shell overstates the lanthanides' contraction. In our r²SCAN tests against measured cells, insulators' volumes were typically 2% too large with Pr or Nd and 1 to 2% too small with Dy to Tm, against 0.5% too large with Y, La or Lu.", "Spin–orbit coupling, which is left out, may narrow this gap. In our tests on 257 tellurides, pooled over methods from PBE and r²SCAN to hybrids and G₀W₀, it took 0.2 eV off the gap in the median, and up to 0.6.", "Our PAW files hold the 4f electrons of Er in the core, as those of a trivalent ion, so its 4f moments and levels are left out unless a method treats that shell by name."]}, "notes": ["Er is calculated as trivalent, with its 4f electrons held in the core, so their moment and levels are left out. Its PAW file is pslibrary's, regenerated by Quantum ESPRESSO 7.5's atomic code with an added f projector that was set by agreement with VASP.", "Holding 4f in the core can leave false steps in formation energy against La and Lu, which keep it in the valence. We haven't measured them in revPBE+D3. A frozen 4f shell overstates the lanthanides' contraction. In our r²SCAN tests against measured cells, insulators' volumes were typically 2% too large with Pr or Nd and 1 to 2% too small with Dy to Tm, against 0.5% too large with Y, La or Lu."], "values": {"volume_Å3_per_atom": 34.38, "density_g_per_cm3": 6.02, "formation_energy_eV_per_atom": -1.033, "band_gap_eV": 1.36, "least_direct_gap_eV": 1.36, "magnetic_order_without_4f_moments": "none"}, "structure": {"cell": {"a": 4.311, "b": 16.729, "c": 11.441}, "sites": [["Cs", "4c", 0, 0.2539, 0.25], ["Er", "4a", 0, 0, 0], ["Zn", "4c", 0, 0.5394, 0.25], ["Te", "4c", 0, 0.9394, 0.25], ["Te", "8f", 0, 0.3767, 0.5535]], "relaxed_in": "revPBE+D3", "starting_structure": "a measured one from the Crystallography Open Database", "before_relaxation": {"space_group": "Cmcm", "cell": {"a": 4.36, "b": 16.706, "c": 11.534}, "sites": [["Cs", "4c", 0, 0.2552, 0.25], ["Er", "4a", 0, 0, 0], ["Zn", "4c", 0, 0.5398, 0.25], ["Te", "4c", 0, 0.9412, 0.25], ["Te", "8f", 0, 0.3779, 0.5552]]}}, "measured": ["Measured at 153 K: a = 4.360 Å, b = 16.706 Å and c = 11.534 Å (Yao et al., Inorganic Chemistry, 2004; COD 4312036). The relaxed volume is 1.8% smaller. In the measured cell, the relaxed fractional coordinates put every atom within 0.03 Å of its measured place."], "notes_on_the_results": {"notes": ["Relaxed CsErZnTe₃: space group Cmcm, 12 atoms in the primitive cell, 34.38 Å³ per atom, 6.02 g/cm³", "Neighbours: Cs has 8 Te (2 at 3.78, 4 at 3.80 and 2 at 4.03 Å). Er has 6 Te (2 at 3.03 and 4 at 3.05 Å) [ErTe₆ octahedron]. Zn has 4 Te (2 at 2.65 and 2 at 2.73 Å) [ZnTe₄ tetrahedron, angles 104 to 116°]. Te1 has 2 Zn at 2.73 Å (104° apart), 2 Er at 3.03 Å and 2 Cs at 3.78 Å. Te2 has 1 Zn at 2.65 Å, 2 Er at 3.05 Å and 3 Cs (2 at 3.80 and 1 at 4.03 Å). The shortest Er–Zn distance is 3.64 Å.", "Formation energy: −1.033 eV per atom, from bcc Cs (space group Im-3m), hcp Er (space group P6_3/mmc), hcp Zn (space group P6_3/mmc) and trigonal Te (space group P3_121).", "Magnetism: no moments survive from a start with parallel spins. Er's 4f moment is left out, since its 4f electrons are held in the core.", "Band gap (revPBE+D3): 1.36 eV, direct, at Γ. Spin–orbit coupling, which is left out, may narrow this gap. In our tests on 257 tellurides, pooled over methods from PBE and r²SCAN to hybrids and G₀W₀, it took 0.2 eV off the gap in the median, and up to 0.6."]}, "run_times": {"this_calculation": ["Our DFT code, revPBE+D3 single point, 2 runs (12 atoms): 16 s (120 k-points) and 26 s (24 k-points, spin-polarised) on 4 vCPUs (AMD EPYC).", "Our DFT code, revPBE+D3 relaxation (12 atoms, 24 k-points, 13 steps): 1.9 min on 4 vCPUs (AMD EPYC).", "Our DFT code, revPBE+D3 single point with band energies, 2 runs (12 atoms, 24 k-points): 10 s (bands at 8 k-points) and 22 s (bands at 49 k-points) on 4 vCPUs (AMD EPYC).", "s-dftd3, D3 dispersion energies at several volumes (12 atoms): 1 s on 4 vCPUs (Intel Xeon).", "Together these used 13 vCPU-minutes."]}}